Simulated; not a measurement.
{"formula": "AgCd2GaO4", "space_group": "I-42m", "property": "shifts of the vibrations at Γ with pressure", "method": {"name": "harmonic modes at Γ, from force constants by perturbation theory in r²SCAN, in cells with 2% less and more volume, with the shape and atoms relaxed", "program": "The DFT code, with our own scripts for the modes and their slopes", "known_error": "In our only test on a metal, Sb, the slope was nearly twice the measured one, while in 14 insulators without moments, half of 62 measured slopes, all under 10 cm⁻¹ per GPa, were met within 0.4."}, "notes": ["A Grüneisen parameter is −d ln ν/d ln V, and a slope is that times the frequency over the bulk modulus, both at zero pressure and 0 K.", "Under 50 cm⁻¹ neither a Grüneisen parameter nor a slope counts as a value, since a small error in the forces can change them much.", "In our tests, two codes' Grüneisen parameters differed by up to 0.15 for lines above 170 cm⁻¹, and mostly by up to 0.4 for those from 90 to 150, and none under 90 was compared. For a line near 90 cm⁻¹ that pressure softens fast, they were −5.9 and −4.4.", "In our tests on 20 non-magnetic metals in r²SCAN, 1.5 times the k-points along each axis changed the highest line's Grüneisen parameter by 3% or less in 18, and by 10 and 14% in the other two.", "The k-points can move a metal's low modes far: in our tests a denser mesh raised one by half in one metal, and made a large imaginary one real in another.", "The remaining notes are on the crystal's structure and ground state.", "r²SCAN puts Cu's and Ag's filled d levels too high, so such a compound's gap is typically 0.8 to 1.5 eV too narrow, and can close."], "caution": "Some of these results are doubtful; see the notes after them.", "structure": {"cell": {"a": 5.182, "c": 8.828}, "sites": [["Ag", "2a", 0, 0, 0], ["Cd", "4d", 0, 0.5, 0.25], ["Ga", "2b", 0, 0, 0.5], ["O", "8i", 0.2083, 0.2083, 0.382]], "relaxed_in": "r²SCAN", "starting_structure": "a calculated one, made by putting other elements into a structure from the Materials Project or the Crystallography Open Database and relaxing it with the learned potential PET-OMat"}, "values": {"highest_mode_slope_cm-1_per_GPa": 5.4, "highest_mode_gruneisen_parameter": 0.81, "least_gruneisen_parameter_of_modes_from_50_cm-1": -2.9, "modes": [{"frequency_cm-1": 37, "symmetry": "B2", "allowed_in": "Raman and infrared", "gruneisen_parameter": null, "slope_cm-1_per_GPa": null, "kinetic_energy_and_motion": "Ag 76%"}, {"frequency_cm-1": 54, "symmetry": "E", "allowed_in": "Raman and infrared", "gruneisen_parameter": -2.9, "slope_cm-1_per_GPa": -1.6, "kinetic_energy_and_motion": "Ag 56%, Cd 34%"}, {"frequency_cm-1": 86, "symmetry": "B1", "allowed_in": "Raman", "gruneisen_parameter": -0.7, "slope_cm-1_per_GPa": -0.6, "kinetic_energy_and_motion": "Cd 96%"}, {"frequency_cm-1": 130, "symmetry": "E", "allowed_in": "Raman and infrared", "gruneisen_parameter": 0.7, "slope_cm-1_per_GPa": 0.9, "kinetic_energy_and_motion": "Cd 81%"}, {"frequency_cm-1": 178, "symmetry": "E", "allowed_in": "Raman and infrared", "gruneisen_parameter": 1.65, "slope_cm-1_per_GPa": 3.0, "kinetic_energy_and_motion": "Ga 38%, O 27%, Ag 18%"}, {"frequency_cm-1": 201, "symmetry": "B2", "allowed_in": "Raman and infrared", "gruneisen_parameter": -0.01, "slope_cm-1_per_GPa": 0.0, "kinetic_energy_and_motion": "Cd 42%, Ga 33%, O 24%; shifts GaO₄ groups"}, {"frequency_cm-1": 272, "symmetry": "B2", "allowed_in": "Raman and infrared", "gruneisen_parameter": -0.58, "slope_cm-1_per_GPa": -1.6, "kinetic_energy_and_motion": "O 71%, Ga 28%; bends GaO₄ groups"}, {"frequency_cm-1": 293, "symmetry": "E", "allowed_in": "Raman and infrared", "gruneisen_parameter": 1.09, "slope_cm-1_per_GPa": 3.3, "kinetic_energy_and_motion": "O 72%; turns GaO₄ groups"}, {"frequency_cm-1": 344, "symmetry": "A1", "allowed_in": "Raman", "gruneisen_parameter": -0.02, "slope_cm-1_per_GPa": -0.1, "kinetic_energy_and_motion": "O 100%; bends GaO₄ groups"}, {"frequency_cm-1": 414, "symmetry": "E", "allowed_in": "Raman and infrared", "gruneisen_parameter": 1.81, "slope_cm-1_per_GPa": 7.8, "kinetic_energy_and_motion": "O 86%; bends GaO₄ groups"}, {"frequency_cm-1": 449, "symmetry": "B1", "allowed_in": "Raman", "gruneisen_parameter": 1.51, "slope_cm-1_per_GPa": 7.0, "kinetic_energy_and_motion": "O 96%; bends GaO₄ groups"}, {"frequency_cm-1": 458, "symmetry": "A2", "allowed_in": "neither Raman nor infrared", "gruneisen_parameter": 1.53, "slope_cm-1_per_GPa": 7.2, "kinetic_energy_and_motion": "O 100%; turns GaO₄ groups"}, {"frequency_cm-1": 574, "symmetry": "B2", "allowed_in": "Raman and infrared", "gruneisen_parameter": 0.72, "slope_cm-1_per_GPa": 4.3, "kinetic_energy_and_motion": "O 86%; stretches Ga–O antisymmetrically"}, {"frequency_cm-1": 595, "symmetry": "E", "allowed_in": "Raman and infrared", "gruneisen_parameter": 1.26, "slope_cm-1_per_GPa": 7.8, "kinetic_energy_and_motion": "O 86%; stretches Ga–O antisymmetrically"}, {"frequency_cm-1": 645, "symmetry": "A1", "allowed_in": "Raman", "gruneisen_parameter": 0.81, "slope_cm-1_per_GPa": 5.4, "kinetic_energy_and_motion": "O 100%; stretches Ga–O symmetrically"}], "bulk_modulus_GPa": 97, "percent_change_of_axes_for_1_percent_of_volume": {"a": -0.09, "c": 1.17}}, "ground_state": {"method": "r²SCAN", "program": "dft", "energy_above_hull_meV_per_atom": 80, "magnetic_order": "none"}, "notes_on_the_results": {"notes": ["If it's really a metal, free electrons largely hide the infrared lines.", "A separate calculation of its harmonic spectrum, by frozen waves, found no imaginary mode at its own wavevectors."]}, "run_times": {"this_property": ["r²SCAN relaxation in a fixed cell, 7 runs (8 atoms, 800 k-points): from 8 s (2 steps) to 28 s (3 steps) on 16 vCPUs, summing to 93 s.", "r²SCAN DFPT Γ-point phonons with their ground state, 3 runs (8 atoms, 800 k-points): 19 to 25 min each on 16 vCPUs (Intel Xeon), summing to 65 min.", "Together these used 18 vCPU-hours."]}}